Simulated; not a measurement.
{"material": "amorphous HfO₂", "defect": "Zn in place of Hf", "method": "These results are calculated by density functional theory, in the hybrid HSE06 unless a key names another functional. The film is modelled by 6 periodic cells, with no surface, which were chosen from 12 for a low energy and a wide gap. First the learned potential PET-MAD-S 1.6 quenched them from the melt at about 70 K/ps, with springs to keep hot anions from pairing. r²SCAN then aged each by keeping whichever of over 100 local disturbances lowered it, and r²SCAN+rVV10 relaxed it to zero stress. Plain r²SCAN then relaxed its atoms once more. Each site is a random Hf atom of a cell. The film only relaxes about the defect, and isn't melted or annealed with it, so an impurity that was there during growth may be bonded otherwise. Our plane-wave PAW DFT code relaxed each charge at fixed volume and spin, first in r²SCAN (500 eV) from distorted starts and from the neighbouring charges' structures, and then in HSE06 (450 eV) from the best of those, at Γ. Spin–orbit coupling and zero-point motion are left out. Charged cells have Kumagai and Oba's correction, and vertical levels that of Gake et al., both in our own code, with the film's dielectric constants from perturbation theory in r²SCAN, at Γ in one to three of its cells.", "known_error": "In our tests, mostly on vacancies, H and main-group guests in oxides and nitrides, a site's thermodynamic level in HSE06 moved by 0.05 eV in VASP at the same structures (root mean square), by 0.2 in a cell four times as large, and by 0.2 with 60% more starts, which moved a mean of six sites by 0.1. Most hardly moved, and a few by 1 eV or more. Those starts moved HSE06's vertical levels by 0.4 eV, and formation energies in both HSE06 and r²SCAN by 0.2, apart from two sites in Si₃N₄. Where we compared them, HSE06's gaps of such cells lay from about 1.5 eV under measured ones (SiO₂ and AlN) to about 1 over (Nb₂O₅), so whether a level near an edge is in a real film's gap isn't settled.", "check_against_measurements": "In HSE06, eleven vertical levels in amorphous oxides were 0.9 eV from measured absorption, photoemission and detrapping energies (root mean square), which misses our bar of 0.6, though an absorption also has the attraction that these leave out. The error in a change was 1.2 eV, against 2.1 for predicting none. HSE06's thermodynamic levels in two silicate glasses failed against redox potentials in melts: under 80% of pairs were in order, and changes were worse than predicting none. A melt compensates each charge and these cells don't, and the errors follow the defect's charge, by about 1 eV for each unit.", "definitions": "A level is the Fermi level at which two relaxed charges are equal in energy, whatever barrier lies between them. A vertical level keeps the atoms of its first charge, and has no attraction between electron and hole. Each method's edges are its own highest filled and lowest empty levels of the same cell with nothing added. They can be tail states, and they and the film's own traps can lie on the miscoordinated atoms that a fast quench leaves. U is the level at which a charge gains an electron less that at which it loses one. It is given only at sites where every carrier is on or beside the defect, and the spin on the Zn changes in both steps with no bond between anions made or broken, so its mean needn't be the difference of the mean levels. A carrier counts as spread if under about half of it lies in a sphere of 15 atoms' volume. So small a cell can't hold a shallow, hydrogen-like state. A state with no unpaired electron is spin-restricted. Each method has its own state of each charge, which is the lowest that it found, except that one with a spread carrier has to be 0.7 eV lower to count, and one with a carrier trapped elsewhere 0.5 eV. Charges that weren't tried can be lower, as the film itself can trap further carriers. A bond is any contact within 0.45 Å of the covalent radii's sum that no third atom bridges at over 80°. Formation energies have the Fermi level at the method's own valence edge, and exchange atoms with hcp Zn and hcp Hf. They leave out what the glass itself gained, where undoing the defect shows a gain. If the Zn held all the change, its formal valence would be the charge plus 4. An atom's spin or share is that in its Voronoi cell.", "charges_tried": ["0", "−1", "−2"], "site": "6 of 6", "place_angstrom": [1.45, 6.5, 2.17], "bonds_of_the_Hf_that_was_there_in_r2scan": "O at 1.97, O at 2.03, O at 2.04, O at 2.06, O at 2.10, O at 2.42 Å", "the_host_cells_atoms_by_number_of_bonds_in_r2scan": {"Hf": {"5": 1, "6": 12, "7": 19, "8": 4}, "O": {"2": 3, "3": 42, "4": 25, "5": 2}}, "structure_before_relaxing_made_from_the_r2scan_host": {"lattice_angstrom": [[11.318, 0.218, -0.187], [0.216, 10.967, -0.018], [-0.187, -0.018, 10.689]], "positions_angstrom": {"Hf1": [10.1, 7.27, 6.88], "Hf2": [10.08, 7.34, -0.16], "Hf3": [4.22, 4.71, 1.27], "Hf4": [3.18, 8.56, 7.41], "Hf5": [4.3, 5.72, 5.97], "Hf6": [0.74, 1.91, 9.26], "Hf7": [3.31, 7.65, 10.53], "Hf8": [9.92, 6.94, 3.65], "Hf9": [4.31, 1.42, 3.61], "Hf10": [8.03, 4.73, 6.18], "Hf11": [7.99, 10.23, 10.1], "Hf12": [1.18, 5.61, 9.34], "Hf13": [7.8, 1.91, 4.42], "Hf14": [5.63, 3.45, 8.88], "Hf15": [8.94, 9.8, 5.06], "Hf16": [10.22, 3.78, 3.94], "Hf17": [-0.33, 9.79, 8.67], "Hf18": [8.78, 4.35, 9.51], "Hf19": [6.71, 10.39, 2.45], "Hf20": [6.57, 7.14, 8.35], "Hf21": [2.04, 3.28, 3.38], "Hf22": [1.15, 5.49, 5.66], "Hf23": [7.9, 4.55, 2.11], "Hf24": [3.75, 8.6, 3.21], "Hf25": [6.62, 7.55, 4.53], "Hf26": [10.22, 2.08, 1.03], "Hf27": [1.9, 0.21, 1.03], "Hf28": [3.78, 1.9, 6.77], "Hf29": [4.54, -0.04, 9.56], "Hf30": [0.54, 1.5, 5.99], "Hf31": [6.94, 7.34, 1.05], "Hf32": [6.18, 10.42, 6.59], "Hf33": [1.08, 9.06, 5.13], "Hf34": [10.05, 9.96, 1.89], "Hf35": [8.76, 1.84, 7.6], "O36": [9.69, 5.17, 2.56], "O37": [3.11, 9.21, 5.15], "O38": [9.78, 5.43, 5.28], "O39": [1.72, 8.12, 3.36], "O40": [7.88, 0.41, 6.14], "O41": [3.01, 9.28, 1.21], "O42": [3.91, 9.16, 9.28], "O43": [-0.02, 0.03, 1.91], "O44": [1.46, 3.71, 9.03], "O45": [4.67, 6.93, 7.61], "O46": [5.22, 1.12, 5.49], "O47": [6.82, 5.11, 8.75], "O48": [8.09, 9.11, 1.48], "O49": [5.84, 8.35, 2.53], "O50": [0.67, 3.43, 5.29], "O51": [7.43, 2.56, 8.99], "O52": [6.85, 9.63, 4.55], "O53": [2.89, 4.73, 4.82], "O54": [10.83, 1.2, 7.48], "O55": [6.56, 8.44, 6.69], "O56": [8.64, 3.49, 0.59], "O57": [6.64, 10.46, 8.54], "O58": [4.18, 3.32, 2.84], "O59": [8.41, 6.46, 7.53], "O60": [6.31, 1.42, 3.07], "O61": [10.65, 7.96, 8.67], "O62": [4.65, 7.15, 4.48], "O63": [10.56, 7.67, 1.81], "O64": [8.84, 0.55, 0.82], "O65": [4.28, 10.51, 7.26], "O66": [7.81, 4.04, 4.18], "O67": [8.43, 6.07, 0.42], "O68": [6.09, 5.48, 1.71], "O69": [6.28, 10.68, 0.41], "O70": [13.85, 1.58, 2.38], "O71": [8.97, 2.56, 2.78], "O72": [8.68, 7.77, 5.19], "O73": [9.27, 3.87, 7.57], "O74": [4.69, 10.48, 3.01], "O75": [0.48, 5.53, 3.71], "O76": [0.31, 5.68, 7.47], "O77": [3.1, 5.57, 10.33], "O78": [8.67, 10.98, 3.39], "O79": [-0.68, 5.29, -0.74], "O80": [1.95, 1.55, 7.47], "O81": [4.43, 3.86, 7.11], "O82": [10.03, 2.55, 9.59], "O83": [2.17, 4.61, 1.87], "O84": [4.95, 3.51, 10.67], "O85": [4.87, 1.65, 8.45], "O86": [10.4, 9.15, 3.78], "O87": [9.76, 2.22, 5.3], "O88": [2.78, 1.97, 4.98], "O89": [3.51, 6.84, 1.9], "O90": [2.57, 6.8, 6.28], "O91": [0.65, 10.94, 4.84], "O92": [10.21, 9.42, -0.15], "O93": [1.0, 6.91, 0.3], "O94": [5.38, 7.29, 10.3], "O95": [8.98, 0.03, 8.69], "O96": [7.32, 2.83, 6.29], "O97": [11.37, 7.46, 5.24], "O98": [12.01, 2.19, 11.05], "O99": [2.2, 7.41, 8.86], "O100": [10.13, 9.39, 6.61], "O101": [0.15, 2.76, 2.81], "O102": [7.8, 8.15, 9.74], "O103": [3.03, 0.9, 10.38], "O104": [7.86, 6.76, 3.06], "O105": [1.33, 9.34, 7.2], "O106": [0.72, -0.22, 9.83], "O107": [6.39, 5.84, 5.77], "Zn108": [1.45, 6.5, 2.17]}}, "gap_in_hse06_ev": 5.61, "gap_in_r2scan_ev": 4.49, "levels": [{"charges": "0/−1", "above_valence_edge_in_hse06_ev": 2.13, "below_conduction_edge_in_hse06_ev": 3.48, "above_valence_edge_in_r2scan_ev": 1.15, "notes_on_hse06": ["Here a carrier lies mainly on the film's atoms beyond the defect's first neighbours at charge 0 and −1, in a trap that the film has anyway or that the defect made."]}, {"charges": "−1/−2", "above_valence_edge_in_hse06_ev": 1.27, "below_conduction_edge_in_hse06_ev": 4.34, "above_valence_edge_in_r2scan_ev": 0.63, "notes_on_hse06": ["Here a carrier lies mainly on the film's atoms beyond the defect's first neighbours at charge −1, in a trap that the film has anyway or that the defect made."]}, {"charges": "0/−2", "above_valence_edge_in_hse06_ev": 1.7, "below_conduction_edge_in_hse06_ev": 3.91, "above_valence_edge_in_r2scan_ev": 0.89, "notes_on_hse06": ["Here a carrier lies mainly on the film's atoms beyond the defect's first neighbours at charge 0, in a trap that the film has anyway or that the defect made."]}], "states_in_hse06": [{"charge": "0", "unpaired_electrons": 0, "carriers": "some trapped elsewhere in the film", "lowest_of_the_charges_tried_at_fermi_levels": "below 1.70 eV", "formation_energy_in_r2scan_ev": 8.4, "bonds_of_the_added_Zn": "O at 1.97, O at 2.00, O at 2.02, O at 2.12, O at 2.18 Å", "new_bonds_between_anions": ["O82–O98 at 1.47 Å"], "trapped_pairs": [{"what": "two holes, in a new bond", "mainly_on": [{"atom": "O82", "from_the_added_atom_angstrom": 5.4, "bonds": "O at 1.47, Hf at 2.17, Hf at 2.17, Hf at 2.79 Å"}, {"atom": "O98", "from_the_added_atom_angstrom": 4.5, "bonds": "O at 1.47, Hf at 2.12, Hf at 2.18, Hf at 2.79 Å"}]}], "unpaired_electrons_tried_in_either_method": [0, 2], "starts": {"HSE06": 4, "r²SCAN": 18}, "largest_force_ev_per_angstrom": 0.02, "relaxed_positions_of_atoms_that_moved_over_0.15_angstrom": {"Hf2": [10.35, 7.32, -0.09], "Hf5": [4.37, 5.81, 6.08], "Hf6": [1.14, 1.76, 9.11], "Hf12": [1.25, 5.5, 9.42], "Hf18": [8.73, 4.53, 9.47], "Hf22": [1.19, 5.39, 5.8], "Hf26": [10.1, 2.07, 1.2], "Hf27": [1.85, 0.05, 1.02], "Hf28": [3.7, 2.45, 6.56], "Hf29": [4.43, -0.01, 9.41], "O42": [3.65, 9.23, 9.44], "O44": [1.63, 3.64, 8.85], "O45": [4.69, 7.09, 7.6], "O46": [5.0, 1.25, 5.55], "O50": [0.6, 3.37, 5.44], "O53": [2.99, 4.35, 5.41], "O55": [6.71, 8.55, 6.75], "O56": [8.77, 3.6, 0.54], "O57": [6.58, 10.75, 8.5], "O58": [4.14, 3.36, 3.01], "O59": [8.49, 6.38, 7.65], "O63": [10.37, 7.83, 1.84], "O65": [4.32, 10.23, 7.36], "O67": [8.53, 6.19, 0.35], "O69": [6.14, 10.75, 0.35], "O70": [13.83, 1.65, 2.13], "O75": [0.71, 5.25, 3.81], "O80": [2.08, 1.49, 7.3], "O81": [4.71, 4.11, 7.28], "O82": [10.57, 2.47, 9.87], "O83": [2.22, 4.48, 1.79], "O85": [4.61, 1.77, 8.29], "O88": [2.6, 1.85, 4.84], "O89": [3.69, 6.79, 1.88], "O98": [11.67, 2.62, 10.84], "O99": [2.2, 7.26, 8.88], "O101": [0.12, 2.6, 2.93], "O102": [7.54, 8.32, 9.68], "O103": [2.79, 0.97, 10.2], "O107": [6.48, 5.95, 5.89], "Zn108": [1.59, 6.36, 2.24]}}, {"charge": "−1", "unpaired_electrons": 1, "carriers": "some trapped elsewhere in the film", "formation_energy_in_r2scan_ev": 9.55, "correction_included_in_hse06_ev": 0.34, "bonds_of_the_added_Zn": "O at 1.97, O at 2.00, O at 2.02, O at 2.11, O at 2.19 Å", "atoms_with_most_spin": [{"atom": "O98", "spin": 0.56, "from_the_added_atom_angstrom": 4.6, "bonds": "Hf at 2.08, Hf at 2.12, Hf at 2.37 Å"}, {"atom": "O82", "spin": 0.38, "from_the_added_atom_angstrom": 5.6, "bonds": "Hf at 2.13, Hf at 2.24, Hf at 2.36, Hf at 2.75 Å"}], "other_minima": [{"uncorrected_energy_over_this_in_hse06_ev": 0.13, "unpaired_electrons": 1}], "unpaired_electrons_tried_in_either_method": [1], "starts": {"HSE06": 3, "r²SCAN": 10}, "largest_force_ev_per_angstrom": 0.034, "relaxed_positions_of_atoms_that_moved_over_0.15_angstrom": {"Hf2": [10.3, 7.32, -0.09], "Hf6": [0.97, 1.81, 9.18], "Hf28": [3.67, 2.45, 6.6], "Hf29": [4.4, 0.01, 9.42], "O42": [3.68, 9.21, 9.42], "O44": [1.56, 3.67, 8.92], "O46": [4.99, 1.25, 5.57], "O48": [7.98, 9.21, 1.41], "O50": [0.59, 3.38, 5.42], "O53": [2.98, 4.36, 5.41], "O55": [6.68, 8.54, 6.75], "O57": [6.56, 10.73, 8.51], "O58": [4.15, 3.36, 3.01], "O63": [10.34, 7.83, 1.84], "O65": [4.29, 10.25, 7.35], "O69": [6.13, 10.77, 0.36], "O70": [13.84, 1.65, 2.18], "O75": [0.68, 5.27, 3.81], "O81": [4.68, 4.12, 7.29], "O82": [10.23, 2.54, 9.72], "O85": [4.62, 1.77, 8.3], "O88": [2.59, 1.85, 4.87], "O89": [3.68, 6.82, 1.88], "O98": [11.9, 2.38, 11.01], "O101": [0.12, 2.63, 2.9], "O102": [7.55, 8.3, 9.68], "O103": [2.77, 0.96, 10.18], "Zn108": [1.56, 6.38, 2.24]}}, {"charge": "−2", "unpaired_electrons": 0, "lowest_of_the_charges_tried_at_fermi_levels": "above 1.70 eV", "formation_energy_in_r2scan_ev": 10.18, "correction_included_in_hse06_ev": 0.78, "bonds_of_the_added_Zn": "O at 1.97, O at 1.99, O at 2.00, O at 2.10, O at 2.21 Å", "unpaired_electrons_tried_in_either_method": [0], "starts": {"HSE06": 2, "r²SCAN": 8}, "largest_force_ev_per_angstrom": 0.012, "relaxed_positions_of_atoms_that_moved_over_0.15_angstrom": {"Hf2": [10.27, 7.32, -0.08], "Hf28": [3.65, 2.43, 6.65], "Hf29": [4.41, 0.01, 9.45], "O42": [3.72, 9.2, 9.42], "O46": [5.0, 1.25, 5.62], "O48": [7.99, 9.21, 1.41], "O53": [2.97, 4.4, 5.36], "O55": [6.67, 8.54, 6.75], "O57": [6.57, 10.73, 8.52], "O58": [4.18, 3.35, 3.03], "O63": [10.34, 7.84, 1.85], "O65": [4.3, 10.27, 7.35], "O69": [6.15, 10.77, 0.38], "O75": [0.6, 5.35, 3.8], "O81": [4.62, 4.14, 7.31], "O85": [4.61, 1.78, 8.33], "O88": [2.61, 1.85, 4.93], "O89": [3.69, 6.83, 1.89], "O102": [7.56, 8.29, 9.69], "O103": [2.85, 0.93, 10.25], "Zn108": [1.55, 6.39, 2.25]}}]}